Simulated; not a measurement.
{"formula": "Pb3SnTe4", "space_group": "P4/mmm", "property": "spin–orbit splittings at the band edges", "method": {"name": "r²SCAN with spin–orbit coupling", "program": "dft", "known_error": "In our tests on 11 semiconductors with no atom heavier than tellurium, r²SCAN's split-off energies were typically 5% under the measured ones (in Carrier and Wei, arXiv:cond-mat/0403409), while its gaps are usually too narrow, and its spin splittings have had only one test against measurement (Sakano et al., arXiv:1205.3005)."}, "notes": ["The bands, and so the gap, were made self-consistent with spin–orbit coupling, with no atom moved.", "The remaining notes are on the crystal's structure and ground state.", "Without spin–orbit coupling, the gap in r²SCAN+rVV10 of a compound of Pb, Bi or Po can be far wider than the real one, as it is in PbTe and Bi₂Te₃.", "With spin–orbit coupling a gap in r²SCAN+rVV10 is usually too narrow, so it needn't be nearer the real one than the gap without."], "values": {"r²SCAN_gap_without_the_coupling_eV": 0.54, "r²SCAN_gap_with_the_coupling_eV": 0.0}, "structure": {"cell": {"a": 4.563, "c": 12.904}, "sites": [["Pb", "1a", 0, 0, 0], ["Pb", "2h", 0.5, 0.5, 0.2508], ["Sn", "1b", 0, 0, 0.5], ["Te", "1c", 0.5, 0.5, 0], ["Te", "1d", 0.5, 0.5, 0.5], ["Te", "2g", 0, 0, 0.2534]], "relaxed_in": "r²SCAN+rVV10", "starting_structure": "a calculated one from the Materials Project"}, "ground_state": {"method": "r²SCAN+rVV10", "program": "dft", "energy_above_hull_meV_per_atom": 5, "magnetic_order": "none"}, "notes_on_the_results": {"notes": ["With the coupling any gap is under 0.05 eV in this functional, so there are no band edges to tell of."]}, "run_times": {"this_property": ["r²SCAN single point, 2 runs (8 atoms): 5 s (32 k-points) and 6 s (128 k-points) on 4 vCPUs (AMD EPYC).", "r²SCAN single point with band energies, 2 runs (8 atoms, 100 k-points): 7 s (bands at 4 k-points) and 12 s (bands at 69 k-points) on 4 vCPUs (AMD EPYC).", "r²SCAN+SOC single point with band energies (8 atoms, 72 k-points, with a search for the band edges over many further k-points): 26 s on 16 vCPUs (AMD EPYC).", "Together these used 8.9 vCPU-minutes."]}}